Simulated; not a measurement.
{"formula": "Na2PbUBr8", "space_group": "P2/m", "property": "effective masses", "method": {"name": "r²SCAN+U without spin–orbit coupling or phonons, as the bare bands' conductivity masses, averaged over each edge's carriers at 300 K", "program": "The DFT code and BoltzTraP2 26.3.1", "known_error": "We have no test on magnets or on bands as narrow as its electrons', whose masses depend strongly on the functional and the U, and whose real carriers often hop as small polarons."}, "notes": ["A carrier's mass is the harmonic mean over directions.", "The distance to the next band is the least at one k-point, among the states within 0.1 eV of the edge.", "A density-of-states mass is that of one band with both spins which would hold as many carriers.", "The moments are held in their order, which a real crystal may have lost at 300 K. Another order, even of nearly the same energy, can halve or double a heavy mass.", "Values are capped at 50 mₑ. A heavier mass is only rough, and the interpolation's noise can make it far too light.", "These masses can depend strongly on the U, and with the same U two codes differed by a quarter in one of our tests. Real carriers in such a crystal may hop as small polarons, which are left out.", "In reality an actinide's 5f bands are much changed by spin–orbit coupling and by correlation, which are left out, so the figures for any edge that is made of them are only a rough guide.", "Coordinates of k are in the reciprocal axes of the conventional cell.", "The remaining notes are on the crystal's structure and ground state.", "The ground state's moments on uranium are the spins alone, without the orbital moments that spin–orbit coupling brings. The real moments on uranium, and their order, may be quite different, or they may vanish.", "In our tests on UO₂, CeO₂ and CeF₃, the gap in r²SCAN+U was about 1 to 3 eV too narrow (against the measured gaps in Chen and Kaltsoyannis, J. Phys. Chem. C 126, 11426, 2022; Lukens et al., Chemical Science, 2023; and Itoh et al., Journal of Luminescence, 2009).", "r²SCAN+U can choose the wrong magnetic order, or give one to a crystal that really has none."], "caution": "Some of these results are doubtful; see the notes after them.", "structure": {"cell": {"a": 6.685, "b": 8.913, "c": 7.027, "beta": 92.45}, "sites": [["Na", "2i", 0, 0.2393, 0], ["Pb", "1g", 0.5, 0, 0.5], ["U", "1h", 0.5, 0.5, 0.5], ["Br", "2m", 0.2337, 0, 0.1594], ["Br", "2n", 0.2448, 0.5, 0.1765], ["Br", "4o", 0.2685, 0.2718, 0.6561]], "relaxed_in": "r²SCAN+U (U = 1 eV on uranium)", "starting_structure": "a calculated one from the Alexandria database"}, "values": {"electron_mass_mₑ": 13, "electron_masses_by_direction_mₑ": {"along [101]": 4.6, "along b": "over 50", "at 4° from [10−1]": "over 50"}, "electron_density_of_states_mass_mₑ": 8.6, "effective_density_of_conduction_states_at_300_K_per_cm3": 6.3e+20, "conduction_bottom_at": "zone-boundary point k = (0, 0, 0.5)", "distance_to_the_next_conduction_band_of_its_spin_eV": 0.0, "distance_to_the_conduction_bottom_of_the_other_spin_eV": 0.97, "hole_mass_mₑ": 0.83, "hole_masses_by_direction_mₑ": {"along [101]": 0.3, "along b": 3.8, "at 3° from [10−1]": 44}, "hole_density_of_states_mass_mₑ": 2.1, "effective_density_of_valence_states_at_300_K_per_cm3": 7.7e+19, "valence_top_at": "zone-boundary point k = (0.5, 0.5, 0)", "distance_to_the_next_valence_band_of_its_spin_eV": 0.41, "distance_to_the_valence_top_of_the_other_spin_eV": 0.02}, "ground_state": {"method": "r²SCAN+U", "program": "dft", "energy_above_hull_meV_per_atom": 37, "magnetic_order": "ferromagnetic", "kind_of_order_is_decided_in_this_method": false}, "notes_on_the_results": {"notes": ["Electrons, whose edge lies at the zone-boundary point k = (0, 0, 0.5): 4.59 mₑ along [101], 120 along b and 130 at 4° from [10−1], with a harmonic mean of 12.8. Their density-of-states mass, that of one band with both spins which would hold as many carriers as all their valleys do, is 8.56 mₑ. At the edge's own wavevector, the next band of its spin lies 0.10 eV higher. Among the states within 0.1 eV of the edge, that vertical distance falls to zero. The other spin's edge lies about 0.97 eV higher.", "The gap of these bands, 1.20 eV, is well under HSE06's, 2.25, so a light band's mass is probably too light.", "The remaining notes are on the crystal's structure and ground state.", "The magnetic order is undecided, since the lowest states are too close to rank with confidence.", "An order of the f orbitals strains the crystal by up to 0.2% and shifts atoms by up to 0.02 Å, which is averaged out in the structure that is given."]}, "run_times": {"this_property": ["r²SCAN+U single point with band energies, 5 runs (12 atoms, 108 k-points, spin-polarised): from 69 s (bands at 71 k-points) to 2.8 min (bands at 320 k-points) on 16 vCPUs (Intel Xeon), summing to 11 min.", "BoltzTraP2, band interpolation and Boltzmann transport (12 atoms, 4 bands, 591 irreducible k-points): 6 s on 4 vCPUs (AMD EPYC).", "Together these used 3.0 vCPU-hours."]}}